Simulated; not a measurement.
{"formula": "Fr3MnBr5", "space_group": "I4/mcm", "property": "magnetic ground state among collinear orders", "method": {"name": "r²SCAN+U+rVV10 (U = 1.7 eV on Mn)", "program": "dft", "known_error": "On oxides and halides with a U in our tests, it told rightly whether a magnet has a net moment or is an antiferromagnet in 158 of 184, missed measured ordered moments by 0.3 μB on average, and gave an order to 10 of 11 that really have none."}, "notes": ["The moments are spins alone, and a site's is that within a sphere whose radius is about 0.4 of its atom's shortest bond.", "The values with spin–orbit coupling rest on a further run, with no atom moved and the spins started along c. All the others leave it out.", "Nearly all the compounds of Fr from which the hull is built are copies of like elements' compounds, so a missing competing phase is likelier than usual.", "In our tests on five chlorides and bromides, the gap in r²SCAN with a U was up to 1.5 eV too narrow.", "With spin–orbit coupling a gap in r²SCAN+U+rVV10 is usually too narrow, so it needn't be nearer the real one than the gap without."], "caution": "Some of these results are doubtful; see the notes after them.", "structure": {"cell": {"a": 9.636, "c": 15.607}, "sites": [["Fr", "4a", 0, 0, 0.25], ["Fr", "8h", 0.1563, 0.6563, 0], ["Mn", "4b", 0, 0.5, 0.25], ["Br", "4c", 0, 0, 0], ["Br", "16l", 0.1483, 0.6483, 0.3442]], "relaxed_in": "r²SCAN+U+rVV10 (U = 1.7 eV on Mn)", "starting_structure": "a guess, made by putting other elements into another crystal's structure, with its cell estimated from like compounds, by learned potentials and a fit to DFT's volumes"}, "values": {"magnetic_order": "ferromagnetic", "kind_of_order_is_decided_in_this_method": false, "net_moment_μB_per_formula_unit": 5.0, "magnetisation_T": 0.16, "site_moments_μB": {"Mn": 4.4}, "with_spin_orbit": {"sizes_of_spin_moments_μB": {"Mn": 4.4}, "net_spin_moment_μB_per_formula_unit": 5.0}, "without_it_on_the_same_k_points": {"sizes_of_spin_moments_μB": {"Mn": 4.4}, "net_spin_moment_μB_per_formula_unit": 5.0}, "list_of_orders": [{"order": "spins opposed in none of the Mn–Mn pairs at 6.81 Å and all at 7.80 Å", "energy_meV_per_magnetic_atom": -0.1}, {"order": "spins opposed in half of the Mn–Mn pairs at 6.81 Å and all at 7.80 Å", "energy_meV_per_magnetic_atom": 0.0}, {"order": "spins opposed in all of the Mn–Mn pairs at 6.81 Å and all at 7.80 Å", "energy_meV_per_magnetic_atom": 0.0}, {"order": "parallel spins", "energy_meV_per_magnetic_atom": 0}]}, "ground_state": {"method": "r²SCAN+U+rVV10", "program": "dft", "energy_above_hull_meV_per_atom": 16}, "notes_on_the_results": {"notes": ["By their coarse meshes of k-points, the list's energies can be several meV off.", "The lowest orders that were compared lie within 1 meV per magnetic atom of each other, so in this method the crystal would order only below about 10 K, if at all, unless other pairs of spins couple more strongly.", "The magnetic order is undecided, since the lowest states are too close to rank with confidence. One of them has opposed spins and no net moment, and the values are for another.", "This is the lowest state found from seven collinear starts. The list's distances and energies, per Mn, are from rougher runs with fewer k-points, on the structure relaxed from parallel spins. The differences below zero are too small for those runs to tell, and the lowest had no final run. The gap depends on the order: in r²SCAN+U+rVV10 and on the same k-points, another state, with opposed spins and no net moment, has a gap that is 0.16 eV wider. The list leaves out further states, from 0.0 up."]}}